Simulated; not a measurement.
{"formula": "Fe2Pt", "space_group": "Immm", "property": "magnetocrystalline anisotropy and orbital moments", "method": {"name": "r²SCAN with spin–orbit coupling, in the projected form, by second variation, summed by tetrahedra", "program": "dft", "known_error": "On 20 ferromagnetic metals in our tests, given their measured structures and orders, it had the measured easy direction for 16 and the anisotropy constant within a factor of two for 10, but another order can reverse its sign. r²SCAN has no unique form for spins that can tilt. On 60 random magnets with small cells, in the DFT code but with smearing, older PAW data and coarser k-meshes, the spin–orbit part in its multicollinear form, which we trust less, differed from the projected form's by a median of 21%, and had the other sign for 6. In the projected form, second variation came within 10% of self-consistent runs for 56 of the 58 of those that had both."}, "notes": ["The anisotropy field is 2K/M, the magnetic hardness is √(K/μ₀M²), and the bound on the energy product is for a coercivity as large as that field.", "With so heavy an element, second variation can be a third off a self-consistent result.", "The remaining notes are on the crystal's structure and ground state.", "r²SCAN puts the magnetic metals Cr, Fe and Co too low in energy beside many of their compounds, so one that has been made can seem unstable, most of all where that element is among its competing phases.", "r²SCAN can give a metal moments that are too large, or that the real one lacks, and can choose the wrong order."], "caution": "Some of these results are doubtful; see the notes after them.", "structure": {"cell": {"a": 2.751, "b": 3.363, "c": 8.664}, "sites": [["Fe", "4i", 0, 0, 0.3275], ["Pt", "2a", 0, 0, 0]], "relaxed_in": "r²SCAN", "starting_structure": "a calculated one from the Alexandria database"}, "values": {"anisotropy_constant_MJ_per_m3": 1.68, "anisotropy_energy_meV_per_magnetic_atom": 0.21, "easy_axis": "a", "hard_axis": "b", "direction_is_clear_of_the_k_point_error": true, "anisotropy_field_T": 2.3, "magnetic_hardness_parameter": 0.78, "bound_on_the_energy_product_kJ_per_m3": 698, "spin_magnetisation_T": 1.87, "orbital_moments_μB": {"spins along a": {"Fe": 0.057, "Pt": 0.107}, "spins along c": {"Fe": 0.054, "Pt": 0.09}}}, "ground_state": {"method": "r²SCAN", "program": "dft", "energy_above_hull_meV_per_atom": 32, "magnetic_order": "ferromagnetic"}, "notes_on_the_results": {"notes": ["Spin–orbit coupling is added to the collinear state by second variation. In r²SCAN the spin moments within atomic spheres are Fe 3.13, Pt 0.43 μB. The magnetic atoms are taken to be those of Fe.", "The easiest direction is a. Spins along c cost 0.210 meV per magnetic atom more, and along b, the hardest, 0.332. The barrier between the first two is K = 1.68 MJ/m³, to within about 0.18 from the k-points and how they are summed.", "In meV per magnetic atom, the energy along c less that along a is made of +0.201 from spin–orbit coupling in second variation with smearing, −0.021 from removing the smearing and +0.030 from the dipolar fields between the atoms (without a sample's shape). Half the change in each element's spin–orbit energy is Fe +0.287, Pt −0.085. That splits what two elements cause together equally between them, and would add up to the first part if second order were exact.", "Orbital moments are means over a site's atoms, projected on orthogonalised (Löwdin) atomic orbitals, in second variation, and positive where parallel to the atom's spin.", "The dipolar part is summed over the spin density of the run without spin–orbit coupling. It leaves out each atom's field on itself, taking an atom to be all the points that lie nearest to it. With touching spheres as the atoms, it would be +0.028 meV per magnetic atom, in place of +0.030.", "In its projected form, r²SCAN sees the spin density only along the direction that is being tested, so a tilt of the spins away from that direction has no exchange field.", "The finest k-mesh has 19,008 points. The directions' energies are summed on it by tetrahedra, which have no smearing but converge more slowly with the k-mesh. The density, the spin and orbital moments and the elements' shares have a Gaussian smearing of 0.1 eV. The PAW data and the cutoff, of 627 eV, are the defaults of the DFT code.", "The anisotropy is for 0 K, and includes the dipolar energy. We haven't tested the orbital moments against measurements. The anisotropy belongs to the distorted crystal, and can be quite different in space group P-3m1, with which the relaxation began.", "The remaining notes are on the crystal's structure and ground state.", "The crystal's relaxation began in space group P-3m1 with 3 atoms in the primitive cell, and didn't keep that symmetry."]}, "run_times": {"this_property": ["r²SCAN single point (6 atoms, 704 k-points, spin-polarised): 27 s on 4 vCPUs (Intel Xeon).", "NumPy and SciPy, dipolar sum over the spin density: 2 s on 4 vCPUs (Intel Xeon).", "r²SCAN single point with force-theorem magnetic anisotropy, continued from the converged state, 2 runs (6 atoms, 704 k-points, spin-polarised): 4.4 min (5,632-point k-mesh for the non-self-consistent bands) and 11 min (19,008-point k-mesh for the non-self-consistent bands) on 4 vCPUs (Intel Xeon).", "Together these used 65 vCPU-minutes."]}}